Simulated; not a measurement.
{"property": "core-level binding energies and their shifts (XPS)", "surface": "bare monoclinic ZrO₂(-111)", "species": "BuSH (butanethiol), adsorbed whole. Its S is bonded to 1 Zr of the surface. It donates 1 hydrogen bond.", "structure_from": "r²SCAN+rVV10 in our DFT code relaxed it, after a search with a learned potential. It's the lowest structure found in which the adsorbate stays whole, but the search also met a lower product of a reaction. In that functional it lies at -1.26 eV from the clean slab and the free adsorbate.", "series": ["Core levels after adsorption of H2S and the thiols, RSH, on bare monoclinic ZrO₂(-111), changing the group R", "Core levels after adsorption of BuSH on bare oxides, changing the oxide"], "slab": "The slab was cut from the bulk crystal, with 3 trilayers, of which the lowest is held. Its back is bare and relaxed. Here its cell has 72 O, 36 Zr, 4 C, S and 10 H in all, on 1.33 nm², which makes 0.75 of the added species per nm².", "definition": "A binding energy is the energy that takes one electron out of that atom's core shell, with the other electrons relaxed and the nuclei held, as in the main line of an X-ray photoelectron spectrum (XPS). It counts from the clean face's vacuum level, with the substrate's own lines held where they are on the clean face, as spectra are aligned in practice. A measured spectrum counts from the sample's Fermi level, and so lies several eV lower, so it's the distances between the lines here, the substrate's included, that compare with one. A shift is this line less the other, so that a positive one is a higher binding energy. Its initial-state part is the change in the depth of the shell's Kohn–Sham level without a hole, and its final-state part is the rest, which is negative where the hole is better screened. Satellites, multiplets and vibrations are left out.", "method": "Plane-wave PAW DFT in VASP 6.6.1, in r²SCAN, HSE06 and PBEsol, all on that one structure, with a cutoff of 450 eV, real-space projectors, Gaussian smearing of 0.05 eV, the Γ point, and the Coulomb kernel cut off across the vacuum. The PAW files are O, Zr_sv, C, S_GW and H. Each energy is the difference of two self-consistent total energies, with and without the hole (ΔSCF). The hole is spherical and has no spin, and the rest of the core is frozen. The runs have no spin. The electron leaves the slab. Our own classical correction turns the thin slab, with a hole in every cell, into a thick solid with one hole. It treats the hole as a charge in a layered dielectric (after Komsa and Pasquarello, Phys. Rev. Lett. 110, 095505, 2013), whose permittivity is the slab's own answer to a field in r²SCAN. With a hole the bands' fillings are held, with few or no empty bands, so VASP's warnings of too few bands and of their order are expected. The energy is minimised until a step gains under 3 meV, or for at most 16 steps (twice, if those still gain over 30), in PBEsol from the ground state's orbitals, and then in each other functional from the last one's. That aims at the state which grows out of the ground state, though where the hole pulls an empty level down, electrons can drift into it. Charges are Bader's, from critic2, and count the hole's own. They're only a rough guide to a shift, since a hole makes its atom's basin swell, and the border between two atoms of one element moves easily. So a species' gain of Bader electrons overstates what the hole draws from the slab, most of all where its atom is bonded to the surface. A bond here is a distance within about 0.4 Å of the sum of two covalent radii.", "scale": "The calculation gives only differences, so each functional is made to match one measured line of each element, which no shift depends on: S 2p3/2 at 170.2 eV in H2S gas (as given by Jolly, 1980); C 1s at 290.84 eV in CH4 gas (as given by Wang and Chong, 2025); Zr 3d5/2 at 178.8 eV from the Fermi level in zirconium (as given by the X-Ray Data Booklet), with HSE06 made to match r²SCAN on ZrCl4 gas instead; O 1s at 539.9 eV in H2O gas (as given by Ozaki et al., 2016). ", "known_errors": "Our lab check was on OH, water and small molecules on oxides, half of them on TiO₂. r²SCAN missed 14 measured shifts between two lines of one element in one sample by 0.30 eV on average, or 11% of their mean size (HSE06 by 0.31 eV and PBEsol by 0.29 eV), and by 1.1 at most, and had the right sign in 14 of the 14 of 0.2 eV or more. It missed 4 distances between lines of unlike elements by 0.34 eV on average, or 0.16% (HSE06 by 0.26 eV and PBEsol by 0.53 eV), and by 0.5 at most. That met our own marks. It had no case like this one, with such a species on this sort of substrate, so these values' errors may be larger. A transition metal's own line in a compound is less sure: r²SCAN missed 6 measured shifts of Ti, Cr, Fe and Co between gases by 0.45 eV on average, or 18% (HSE06 by 0.30 eV). The scale of Zr is set in a metallic crystal, and carries over to other materials less well. On such scales r²SCAN's binding energies of gases were off from measurements by -0.1 to +0.1 eV for Sn, -1.2 to -0.3 eV for Ti, -1.1 to -0.3 eV for Cr, +0.3 to +0.4 eV for Fe and +0.2 to +0.9 eV for Co (at most 0.3%), and no other element was tested. A distance between such a line and another element's has that error too, and shifts between like compounds should be surer. On the molecules by which we chose the PAW files, r²SCAN's shifts differed on average from those of all-electron PySCF, whose whole core relaxes, by 0.29 eV for S (6%; 6 molecules; 0.05 eV in the final-state part alone), 0.05 eV for C (1%; 10 molecules; 0.03 eV in the final-state part alone), 0.05 eV for Zr (2%; 4 molecules; 0.05 eV in the final-state part alone) and 0.03 eV for O (2%; 8 molecules; 0.05 eV in the final-state part alone). In tests on a few insulators and semiconductors, a line moved by 0.03 eV on average and 0.16 at most with the holes twice as far apart, at the same coverage (21 holes, in PBEsol); by 0.03 eV on average and 0.10 at most with a thicker slab (9 holes, in PBEsol); by 0.01 eV on average and 0.08 at most with a finer k-mesh (15 holes, in PBEsol); by 0.03 eV on average and 0.13 at most with a cutoff of 600 eV and exact projectors (9 holes, in r²SCAN). Between our thin slabs of one compound, the distance of the substrate's own lines from each other varies by up to about 0.4 eV (0.7 in SrTiO₃). No shift of a surface species from a free molecule was checked against measurements, and such a one also has the error of the face's vacuum level. The lines are for this coverage, and include the field of the species in the other cells. In three PBEsol tests outside metals, a quarter of the coverage moved a line by 0.14 to 0.37 eV, or 14 to 27% of the species' change to the vacuum level. A line also depends on its structure: bonds 0.02 Å shorter moved one molecule's Hf 4f by 0.22 eV.", "substrate": {"about": "Its own lines are of a hole on one atom near the clean slab's middle, which is only 4 Å under its outermost atoms, moved by their initial-state shifts to the mean of that element's atoms there.", "binding_energy_eV": {"Zr 3d5/2": {"r²SCAN": 186.73, "HSE06": 186.76, "PBEsol": 186.43}, "O 1s": {"r²SCAN": 535.15, "HSE06": 535.18, "PBEsol": 535.34}}, "standard_deviation_of_those_atoms'_levels_in_r²SCAN_eV": {"Zr": 0.09, "O": 0.29}, "electronic_permittivity_in_the_slab's_middle_in_r²SCAN": 4.9, "change_of_the_vacuum_level_from_the_clean_face's_in_r²SCAN_eV": -0.3}, "lines": [{"line": "S 2p3/2", "atom": "S1", "which_is": "S in BuSH, bonded to H and C, and to Zr of the surface", "atoms_like_it_with_itself": 1, "bond_lengths_ang": {"H": [1.37], "C": [1.82], "surface Zr": [2.82]}, "hydrogen_bonds": ["donated to O, 1.91 Å from the H"], "height_over_the_clean_face's_outermost_heavy_atom_ang": 1.6, "binding_energy_eV": {"r²SCAN": 168.31, "HSE06": 168.39, "PBEsol": 168.32}, "shifts": [{"from": "free BuSH's S bonded to H and C", "eV": {"r²SCAN": -0.73, "HSE06": -0.68, "PBEsol": -0.76}, "initial-state_part_in_r²SCAN_eV": 0.92, "final-state_part_in_r²SCAN_eV": -1.65}], "in_r²SCAN": {"bader_charge_without_and_with_the_hole_e": [-0.18, -0.14], "species'_gain_of_bader_electrons_with_the_hole": 0.23, "correction_for_the_hole's_images_already_included_eV": 2.56}}, {"line": "C 1s", "atom": "C2", "which_is": "C in BuSH, bonded to 2 H, C and S", "atoms_like_it_with_itself": 1, "bond_lengths_ang": {"H": [1.09, 1.1], "C": [1.52], "S": [1.82]}, "height_over_the_clean_face's_outermost_heavy_atom_ang": 2.0, "binding_energy_eV": {"r²SCAN": 290.7, "HSE06": 290.77, "PBEsol": 290.67}, "shifts": [{"from": "free BuSH's C bonded to 2 H, C and S", "eV": {"r²SCAN": -0.58, "HSE06": -0.54, "PBEsol": -0.66}, "initial-state_part_in_r²SCAN_eV": 0.78, "final-state_part_in_r²SCAN_eV": -1.36}], "in_r²SCAN": {"bader_charge_without_and_with_the_hole_e": [-0.07, -1.07], "species'_gain_of_bader_electrons_with_the_hole": 0.16, "correction_for_the_hole's_images_already_included_eV": 2.64}}, {"line": "C 1s", "atom": "C3", "which_is": "C in BuSH, bonded to 2 H and 2 C", "atoms_like_it_with_itself": 2, "bond_lengths_ang": {"H": [1.1, 1.1], "C": [1.52, 1.52]}, "height_over_the_clean_face's_outermost_heavy_atom_ang": 2.6, "binding_energy_eV": {"r²SCAN": 289.87, "HSE06": 289.91, "PBEsol": 289.89}, "shifts": [{"from": "free BuSH's C bonded to 2 H and 2 C (the mean of 2 such atoms, at 290.67 eV in r²SCAN)", "eV": {"r²SCAN": -0.8, "HSE06": -0.78, "PBEsol": -0.84}, "initial-state_part_in_r²SCAN_eV": 0.22, "final-state_part_in_r²SCAN_eV": -1.02}], "in_r²SCAN": {"bader_charge_without_and_with_the_hole_e": [0.09, -1.06], "species'_gain_of_bader_electrons_with_the_hole": 0.09, "range_of_the_like_atoms'_initial-state_shifts_from_this_one_eV": [0.0, 0.25], "correction_for_the_hole's_images_already_included_eV": 2.79}}, {"line": "C 1s", "atom": "C4", "which_is": "C in BuSH, bonded to 3 H and C", "atoms_like_it_with_itself": 1, "bond_lengths_ang": {"H": [1.09, 1.09, 1.09], "C": [1.52]}, "height_over_the_clean_face's_outermost_heavy_atom_ang": 3.1, "binding_energy_eV": {"r²SCAN": 289.71, "HSE06": 289.72, "PBEsol": 289.7}, "shifts": [{"from": "free BuSH's C bonded to 3 H and C", "eV": {"r²SCAN": -0.94, "HSE06": -0.93, "PBEsol": -0.97}, "initial-state_part_in_r²SCAN_eV": 0.01, "final-state_part_in_r²SCAN_eV": -0.95}], "in_r²SCAN": {"bader_charge_without_and_with_the_hole_e": [-0.02, -1.09], "species'_gain_of_bader_electrons_with_the_hole": 0.08, "correction_for_the_hole's_images_already_included_eV": 2.88}}, {"line": "Zr 3d5/2", "atom": "Zr5", "which_is": "surface Zr bonded to 6 O, and to S of the species", "atoms_like_it_with_itself": 1, "bond_lengths_ang": {"O": [2.09, 2.1, 2.12, 2.17, 2.24, 2.29], "species S": [2.82]}, "height_over_the_clean_face's_outermost_heavy_atom_ang": -1.1, "binding_energy_eV": {"r²SCAN": 186.8, "HSE06": 186.85, "PBEsol": 186.48}, "shifts": [{"from": "the substrate's own line", "eV": {"r²SCAN": 0.07, "HSE06": 0.09, "PBEsol": 0.05}, "initial-state_part_in_r²SCAN_eV": 0.12, "final-state_part_in_r²SCAN_eV": -0.05}], "in_r²SCAN": {"bader_charge_without_and_with_the_hole_e": [2.62, 2.63], "correction_for_the_hole's_images_already_included_eV": 2.25}}], "agreement_of_the_functionals": {"shifts_whose_sign_they_agree_on": 4, "shifts_whose_sign_they_disagree_on": 0, "other_shifts_within_0.1_eV_of_zero_in_one_or_more": 1, "their_mean_span": "0.07 eV, or 11% of the shifts' mean size"}, "clean_face's_top_atoms'_binding_energies_in_r²SCAN_eV": ["Zr bonded to 6 O, 1.4 Å deep: 186.75", "Zr bonded to 7 O, 1.4 Å deep: 186.50"], "structure": {"about": "In Å, with z along the outward normal. The atoms with lines are numbered, and the rest of the species and the slab's nearest atoms follow.", "cell_ang": [[11.97, 0.0, 0.0], [-4.981, 11.115, 0.0], [0.0, 0.0, 23.0]], "atoms": ["S1 0.00 0.00 0.00", "C2 1.48 -0.98 0.39", "C3 2.34 -3.28 0.95", "C4 2.01 -4.66 1.51", "Zr5 -0.72 -0.54 -2.67", "C 1.12 -2.38 0.86", "H 1.60 -4.58 2.52", "H 1.27 -5.15 0.87", "H 2.89 -5.29 1.55", "H 2.76 -3.40 -0.06", "H 3.12 -2.80 1.56", "H 0.40 -2.82 0.17", "H 0.63 -2.31 1.84", "H 2.11 -1.03 -0.51", "H 2.06 -0.44 1.14", "H 0.64 1.11 -0.48", "O 1.39 2.46 -1.60", "O -1.92 -2.13 -2.05", "O -0.67 -0.92 -4.73", "O 1.31 0.04 -2.89", "O 0.55 -2.30 -2.51", "O -2.74 -0.08 -3.51", "O -1.34 1.60 -2.13", "O 0.76 -4.88 -1.61", "Zr 2.46 -1.77 -3.06", "O 4.34 -2.18 -2.15", "Zr -0.76 -3.99 -2.51", "Zr -0.10 3.43 -2.52", "Zr 2.54 1.70 -3.07", "O 3.73 -5.78 -2.05", "Zr -3.79 -2.00 -3.03", "Zr -2.40 -0.02 -5.63", "O 2.89 -3.79 -3.56", "Zr -3.20 1.95 -3.03", "Zr 4.94 -4.24 -2.76"]}, "run_times": ["the ground state of a slab in VASP, in PBEsol and then r²SCAN and then HSE06, with its answer to a field (123 atoms): 2,323 s on 16 vCPUs (AMD EPYC).", "a core hole of a slab in VASP, in PBEsol and then r²SCAN and then HSE06, 5 runs (123 atoms): 1,555 to 2,860 s each on 16 vCPUs (AMD EPYC, Intel Xeon)."]}